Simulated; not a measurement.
{"series": "MoO(OH)Br2* → MoO2Br2* + H*, on the clean faces of conductors", "what_changes": "the face", "about": "These values are gathered from the members' own records, and the series may have further members that aren't given here. A pair of members is compared in the methods that have both. The methods disagree on it if two put it in opposite orders, each by more than any stated margin, and it's otherwise too close to tell if one is within that margin. Signs are counted likewise. A percentage is null where the mean size is within the margin. Agreement between methods doesn't show that they're right.", "quantities": [{"quantity": "the reaction's energy, in eV", "methods_and_checks": ["Plane-wave PAW DFT. rev-vdW-DF2 made the structures and vibrations, from starts that learned potentials proposed, and r²SCAN+rVV10, optB88-vdW and RPBE are single points on those structures. optB88-vdW is close kin to rev-vdW-DF2, so their agreement shows little, and RPBE has no dispersion, so it binds large fragments too weakly. A star marks what is adsorbed. Each fragment is alone in its cell on a clean face, where a film that grows is crowded and rough. Energies are electronic, with no zero-point energy unless they say so. Against 9 binding energies of H, O and small molecules on Ru, Rh and Ir, derived from measurements, the mean absolute error was 0.33 eV (29% of the mean size) in rev-vdW-DF2, 0.49 (43%) in r²SCAN+rVV10, 0.33 (29%) in optB88-vdW and 0.29 (25%) in RPBE. In rev-vdW-DF2, all of them were too strong. RPBE's error is mostly that of NH₃ and two alkanes, which it binds too weakly or not at all. In rev-vdW-DF2, 7 differences between them of over 0.2 eV (0.61 on average) were 25% off, and 100% had the right sign. So rev-vdW-DF2 missed our pass mark (0.2 eV and 25%, with differences under 50% off and 85% right in sign). Trends between faces are barely tested. No measured case had a halogen, a precursor or a large ligand, or was on Mo or a compound. In all 26 whole reactions that were checked against tabulated enthalpies (of metal halides, carbonyls and RuO₄), all four methods put the way from the gaseous precursor to the film too far uphill, by a mean 1.6 to 1.9 eV a molecule (47% to 57% of the mean size). Their spread doesn't show this error, and how it's shared among the steps is unknown."], "members": [{"member": "Mo(110)", "rev-vdW-DF2": -1.05, "r²SCAN+rVV10": -1.09, "optB88-vdW": -1.03, "RPBE": -1.04}, {"member": "Mo(111)", "rev-vdW-DF2": -0.91, "r²SCAN+rVV10": -0.93, "optB88-vdW": -0.93, "RPBE": -0.94}, {"member": "Mo(321)", "rev-vdW-DF2": -1.05, "r²SCAN+rVV10": -1.13, "optB88-vdW": -1.05, "RPBE": -1.01}, {"member": "Mo₃Si(110)", "rev-vdW-DF2": -0.06, "r²SCAN+rVV10": -0.04, "optB88-vdW": -0.05, "RPBE": 0.14}, {"member": "Mo₅Si₃(110)", "rev-vdW-DF2": 0.09, "r²SCAN+rVV10": 0.1, "optB88-vdW": 0.12, "RPBE": 0.35}, {"member": "hexagonal MoSi₂(10-11)", "rev-vdW-DF2": -0.7, "r²SCAN+rVV10": -0.76, "optB88-vdW": -0.67, "RPBE": -0.59}, {"member": "tetragonal MoSi₂(110)", "rev-vdW-DF2": 0.02, "r²SCAN+rVV10": 0.06, "optB88-vdW": -0.04, "RPBE": 0.02}, {"member": "tetragonal MoSi₂(112)", "rev-vdW-DF2": -0.13, "r²SCAN+rVV10": 0.04, "optB88-vdW": -0.26, "RPBE": -0.23}, {"member": "β-Mo₂N(001)", "rev-vdW-DF2": -0.79, "r²SCAN+rVV10": -0.79, "optB88-vdW": -0.75, "RPBE": -0.75}], "agreement": {"margin": 0.05, "all methods but RPBE": {"on_each_member's_sign": {"agree": 6, "disagree": 0, "too_close_to_tell": 3}, "on_each_pair's_order": {"agree": 30, "disagree": 1, "too_close_to_tell": 5}}, "all methods": {"on_each_member's_sign": {"agree": 6, "disagree": 1, "too_close_to_tell": 2}, "on_each_pair's_order": {"agree": 30, "disagree": 2, "too_close_to_tell": 4}}, "r²SCAN+rVV10 against rev-vdW-DF2": {"on_each_member's_sign": {"agree": 6, "disagree": 0, "too_close_to_tell": 3}, "on_each_pair's_order": {"agree": 31, "disagree": 1, "too_close_to_tell": 4}, "mean_difference": 0.00444, "mean_absolute_difference_as_percent_of_the_mean_size": 9.2, "mean_absolute_difference_in_changes_between_members_as_percent_of_their_mean_size": 14.3}, "optB88-vdW against rev-vdW-DF2": {"on_each_member's_sign": {"agree": 7, "disagree": 0, "too_close_to_tell": 2}, "on_each_pair's_order": {"agree": 34, "disagree": 0, "too_close_to_tell": 2}, "mean_difference": -0.00889, "mean_absolute_difference_as_percent_of_the_mean_size": 7.1, "mean_absolute_difference_in_changes_between_members_as_percent_of_their_mean_size": 10.6}, "RPBE against rev-vdW-DF2": {"on_each_member's_sign": {"agree": 7, "disagree": 1, "too_close_to_tell": 1}, "on_each_pair's_order": {"agree": 34, "disagree": 1, "too_close_to_tell": 1}, "mean_difference": 0.0589, "mean_absolute_difference_as_percent_of_the_mean_size": 16.5, "mean_absolute_difference_in_changes_between_members_as_percent_of_their_mean_size": 23.5}}}, {"quantity": "the barrier, as the rise from the reactants to the highest of them, the top and the products, in eV", "methods_and_checks": ["Plane-wave PAW DFT. rev-vdW-DF2 made the structures and vibrations, from starts that learned potentials proposed, and r²SCAN+rVV10, optB88-vdW and RPBE are single points on those structures. optB88-vdW is close kin to rev-vdW-DF2, so their agreement shows little, and RPBE has no dispersion, so it binds large fragments too weakly. A star marks what is adsorbed. Each fragment is alone in its cell on a clean face, where a film that grows is crowded and rough. Energies are electronic, with no zero-point energy unless they say so. Against 15 barriers of small molecules on Ru, Rh, Ir and NiAl, derived from measurements (three are those of functionals that match molecular beams, one of them RPBE), the mean absolute error was 0.41 eV (46% of the mean size) in rev-vdW-DF2, 0.50 (55%) in r²SCAN+rVV10, 0.35 (39%) in optB88-vdW and 0.16 (18%) in RPBE. On average rev-vdW-DF2 put the 7 from the gas 0.56 eV (77%) too low, the 5 splittings on the surface 0.29 eV (31%) too low and the 3 recombinations 0.28 eV (22%) too high. In rev-vdW-DF2, 29 differences between them of over 0.2 eV (0.87 on average) were 58% off, and 86% had the right sign. So rev-vdW-DF2 missed our pass mark (0.2 eV and 25%, with differences under 50% off and 85% right in sign). RPBE met it. Trends between faces are barely tested. No measured case had a halogen, a precursor or a large ligand, or was on Mo or a silicide. In all 26 whole reactions that were checked against tabulated enthalpies (of metal halides, carbonyls and RuO₄), all four methods put the way from the gaseous precursor to the film too far uphill, by a mean 1.6 to 1.9 eV a molecule (47% to 57% of the mean size). Their spread doesn't show this error, and how it's shared among the steps is unknown."], "members": [{"member": "Mo(110)", "rev-vdW-DF2": 0.49, "r²SCAN+rVV10": 0.53, "optB88-vdW": 0.55, "RPBE": 0.49}, {"member": "Mo(111)", "note": "On the lowest proposed path DFT couldn't converge this step's saddle, so the barrier is only an estimate, which may be too high or too low.", "rev-vdW-DF2": 0.54, "r²SCAN+rVV10": 0.66, "optB88-vdW": 0.58, "RPBE": 0.56}, {"member": "Mo(321)", "rev-vdW-DF2": 0.55, "r²SCAN+rVV10": 0.58, "optB88-vdW": 0.63, "RPBE": 0.66}, {"member": "Mo₃Si(110)", "rev-vdW-DF2": 1.2, "r²SCAN+rVV10": 1.3, "optB88-vdW": 1.25, "RPBE": 1.37}, {"member": "Mo₅Si₃(110)", "rev-vdW-DF2": 1.32, "r²SCAN+rVV10": 1.43, "optB88-vdW": 1.36, "RPBE": 1.35}, {"member": "hexagonal MoSi₂(10-11)", "rev-vdW-DF2": 0.65, "r²SCAN+rVV10": 0.61, "optB88-vdW": 0.75, "RPBE": 0.78}, {"member": "tetragonal MoSi₂(110)", "rev-vdW-DF2": 0.84, "r²SCAN+rVV10": 1.02, "optB88-vdW": 0.88, "RPBE": 0.81}, {"member": "tetragonal MoSi₂(112)", "note": "The saddle's mode hardly changes the reacting O–H distance, so it's mainly another motion, such as a turn, a slide or an approach to the slab. Further bonds part past its top. The top moves an atom of the slab by 0.84 Å, so it doesn't simply lie on the face as that was cut.", "rev-vdW-DF2": 1.16, "r²SCAN+rVV10": 1.33, "optB88-vdW": 1.2, "RPBE": 1.16}, {"member": "β-Mo₂N(001)", "rev-vdW-DF2": 0.91, "r²SCAN+rVV10": 0.94, "optB88-vdW": 0.95, "RPBE": 0.94}], "agreement": {"margin": 0.05, "all methods but RPBE": {"on_each_member's_sign": {"agree": 9, "disagree": 0}, "on_each_pair's_order": {"agree": 29, "disagree": 1, "too_close_to_tell": 6}}, "all methods": {"on_each_member's_sign": {"agree": 9, "disagree": 0}, "on_each_pair's_order": {"agree": 27, "disagree": 2, "too_close_to_tell": 7}}, "r²SCAN+rVV10 against rev-vdW-DF2": {"on_each_member's_sign": {"agree": 9, "disagree": 0}, "on_each_pair's_order": {"agree": 29, "disagree": 1, "too_close_to_tell": 6}, "mean_difference": 0.0822, "mean_absolute_difference_as_percent_of_the_mean_size": 10.7, "mean_absolute_difference_in_changes_between_members_as_percent_of_their_mean_size": 22.9}, "optB88-vdW against rev-vdW-DF2": {"on_each_member's_sign": {"agree": 9, "disagree": 0}, "on_each_pair's_order": {"agree": 33, "disagree": 0, "too_close_to_tell": 3}, "mean_difference": 0.0544, "mean_absolute_difference_as_percent_of_the_mean_size": 6.4, "mean_absolute_difference_in_changes_between_members_as_percent_of_their_mean_size": 6.0}, "RPBE against rev-vdW-DF2": {"on_each_member's_sign": {"agree": 9, "disagree": 0}, "on_each_pair's_order": {"agree": 31, "disagree": 0, "too_close_to_tell": 5}, "mean_difference": 0.0511, "mean_absolute_difference_as_percent_of_the_mean_size": 6.8, "mean_absolute_difference_in_changes_between_members_as_percent_of_their_mean_size": 20.9}}}]}